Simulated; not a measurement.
{"formula": "Hf2MnCo2", "space_group": "Immm", "property": "relaxed structure and formation energy", "method": {"name": "r²SCAN", "program": "dft", "known_error": "On magnetic metals in our tests, it missed measured formation enthalpies by 0.08 eV per atom and volumes by 2% on average. Its competing phases and elements may have used any of our builds. Put on one zero, their energies agreed within 0.13 meV per atom in nine of ten, but about one magnetic run in fifty ended in another state."}, "notes": ["A learned potential took the relaxation's first steps, and DFT finished it. No distortion of lower symmetry was looked for, except any that an order of spins or orbitals brings, so the crystal may be unstable against one.", "The values with spin–orbit coupling rest on a further run, with no atom moved and the spins started along c. All the others leave it out.", "The hull is built from a list of measured and predicted phases of these elements, in the same method. Most of those were relaxed by a learned potential and then loosely by DFT, which in a few left the potential's cell as it was.", "In our tests the cohesive energies of 22 transition metals missed by 0.4 eV per atom on average, and a compound carries its elements' errors in proportion.", "The states at the Fermi level are averaged over about 0.1 eV.", "The formation energy is relative to hcp Hf, antiferromagnetic δ-Mn (lower in r²SCAN than its usual form) and ferromagnetic fcc Co (lower in r²SCAN than its usual form).", "Our list of phases has no other structure of this formula, so none was compared.", "r²SCAN puts the magnetic metals Cr, Fe and Co too low in energy beside many of their compounds, so one that has been made can seem unstable, most of all where that element is among its competing phases. In our tests, the formation energies of CoSb, Co₂P, Zr₂Co, HfCo₂, FeGe, FeSi and Cr₃Si lay about 0.1 to 0.2 eV per atom above measured ones, but those of Pt's alloys with Cr or Fe (CrPt₃, FePt, FePt₃ and Fe₃Pt) lay about as far below.", "r²SCAN can give a metal moments that are too large, or that the real one lacks, and can choose the wrong order."], "caution": "Some of these results are doubtful; see the notes after them.", "structure": {"cell": {"a": 3.961, "b": 5.181, "c": 7.54}, "sites": [["Hf", "4i", 0, 0, 0.295], ["Mn", "2b", 0, 0.5, 0.5], ["Co", "4g", 0, 0.272, 0]], "relaxed_in": "r²SCAN", "before_relaxation": {"source": "a calculated one from the Alexandria database", "space_group": "Immm", "cell": {"a": 3.879, "b": 5.066, "c": 7.768}, "sites": [["Hf", "4i", 0, 0, 0.2975], ["Mn", "2b", 0, 0.5, 0.5], ["Co", "4g", 0, 0.2648, 0]]}}, "values": {"formation_energy_eV_per_atom": -0.244, "energy_above_hull_meV_per_atom": 107, "cohesive_energy_eV_per_atom": 5.33, "band_gap_eV": 0.0, "states_at_fermi_level_per_eV_per_atom": 0.67, "unenhanced_sommerfeld_coefficient_mJ_per_K2_per_mol_of_atoms": 1.57, "density_g_per_cm3": 11.37, "volume_Å3_per_atom": 15.47, "magnetic_order": "antiferromagnetic", "kind_of_order_is_decided_in_this_method": true, "net_moment_μB_per_formula_unit": 0.0, "formation_energy_with_spin_orbit_eV_per_atom": -0.251, "band_gap_with_spin_orbit_eV": 0.0, "states_at_fermi_level_with_spin_orbit_per_eV_per_atom": 0.66, "dimensions_of_bonding": 3, "is_polar": false, "nearest_neighbours_Å": {"Co–Co": 2.36, "Mn–Co": 2.43, "Hf–Co": 2.63}, "neighbours": {"Hf": "6 Co (2 at 2.63 and 4 at 2.78 Å), 4 Mn (2 at 2.98 and 2 at 3.02 Å) and 5 Hf (1 at 3.09 and 4 at 3.33 Å)", "Mn": "4 Co at 2.43 Å and 8 Hf (4 at 2.98 and 4 at 3.02 Å) [distorted icosahedron]", "Co": "2 Co at 2.36 and 2.82 Å, 2 Mn at 2.43 Å and 6 Hf (2 at 2.63 and 4 at 2.78 Å)"}, "shortest_distances_of_other_pairs_Å": {"Mn–Mn": 3.96}, "lowest_mixture_of_other_formulas": [{"formula": "HfCo", "space_group": "Pm-3m", "share_of_atoms": 0.7, "formation_energy_eV_per_atom": -0.412, "structure_is_from": "the Materials Project"}, {"formula": "Mn2Co", "space_group": "I4/mmm", "share_of_atoms": 0.15, "formation_energy_eV_per_atom": -0.227, "structure_is_from": "our own calculations"}, {"formula": "HfMn2", "space_group": "P6_3/mmc", "share_of_atoms": 0.15, "formation_energy_eV_per_atom": -0.192, "structure_is_from": "the Materials Project"}], "energy_above_that_mixture_meV_per_atom": 107}, "notes_on_the_results": {"notes": ["In its magnetic order, a distortion strains the crystal by up to 0.9% and shifts atoms by up to 0.02 Å, which is averaged out in the structure that is given."]}, "run_times": {"relaxation_and_ground_state": ["The learned potential PET-OMat, first guess at the structure, which DFT may not use (5 atoms): 9 s on 4 vCPUs (AMD EPYC).", "r²SCAN single point, 8 runs (spin-polarised): from 8 s (5 atoms, 144 k-points) to 55 s (5 atoms, 1,200 k-points) on 4 vCPUs, summing to 4.0 min.", "r²SCAN single point, 10 runs (spin-polarised): from 10 s (10 atoms, 288 k-points, light settings) to 56 s (10 atoms, 1,024 k-points) on 16 vCPUs, summing to 3.6 min.", "r²SCAN relaxation, 3 runs (spin-polarised): from 15 s (5 atoms, 576 k-points, 8 steps) to 19 s (10 atoms, 240 k-points, 7 steps) on 16 vCPUs (AMD EPYC), summing to 53 s.", "r²SCAN single point with band energies (10 atoms, 1,024 k-points, bands at 432 k-points, spin-polarised): 82 s on 16 vCPUs (AMD EPYC).", "r²SCAN single point with density of states (10 atoms, 144 k-points, 1,152-point k-mesh for the density of states, spin-polarised): 62 s on 16 vCPUs (Intel Xeon).", "r²SCAN+SOC single point with density of states (10 atoms, 144 k-points, 1,152-point k-mesh for the density of states): 58 s on 16 vCPUs (AMD EPYC).", "Together these used 2.4 vCPU-hours."]}}